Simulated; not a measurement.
{"formula": "Nb5GaSb2", "space_group": "I4/mcm", "property": "core-level shift in X-ray photoemission", "of": {"line": "Sb 3d", "reference": "antimony, in space group 166"}, "method": {"name": "r²SCAN without spin–orbit coupling, with a core electron lifted to the Fermi level on one atom in a supercell of 48 atoms, and the valence electrons relaxed (ΔSCF). Our own script subtracts the reference crystal's result", "program": "VASP 6.6.1", "known_error": "In our tests on 43 lines of metals it missed the measured shifts by 0.3 eV on average, and Pd's and Pt's in intermetallics were about 0.6 too high."}, "notes": ["A positive shift is a higher binding energy than the reference's. The initial-state part is from the level's depth in the ground state, and the screening part is positive where the hole is screened less well than in the reference. Satellites, vibrations and surfaces are left out.", "The level's depth is from the crystal's own cell, and the screening part from two runs of the supercell with the same settings, with the hole and without. There the hole's atom is a species of its own, and the others may have softer PAW files.", "The reference was calculated at its measured structure."], "structure": {"cell": {"a": 10.588, "c": 5.213}, "sites": [["Nb", "4b", 0, 0.5, 0.25], ["Nb", "16k", 0.0722, 0.2199, 0], ["Ga", "4a", 0, 0, 0.25], ["Sb", "8h", 0.1685, 0.6685, 0]], "relaxed_in": "r²SCAN", "starting_structure": "a calculated one from the Materials Cloud three-dimensional crystals database, as copied in the data set Massive Atomic Diversity"}, "values": {"binding_energy_from_the_fermi_level_eV": 528.16, "binding_energy_shift_eV": -0.04, "initial_state_part_eV": -0.3, "screening_part_eV": 0.25, "counted_from": "the Fermi level", "reference_counted_from": "the Fermi level"}, "ground_state": {"method": "r²SCAN", "program": "our DFT code", "energy_above_hull_meV_per_atom": 9, "magnetic_order": "none"}, "run_times": {"this_property": ["VASP, r²SCAN ground state with its core levels, 2 runs: 48 s (2 atoms, 3,584 k-points) and 10 min (16 atoms, 320 k-points) on 16 vCPUs (AMD EPYC).", "VASP, r²SCAN ΔSCF core-level binding energy from a ground state and a core-hole run, 2 runs (3×3×3 k-mesh): 2.2 min (32 atoms) and 13 min (48 atoms) on 16 vCPUs (AMD EPYC).", "Together these used 7.0 vCPU-hours.", "Its runs, timed or not, include those on its reference."]}}